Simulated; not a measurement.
{"formula": "SrEuAl3O7", "space_group": "Cmm2", "property": "Mössbauer parameters", "of": {"nucleus": "151Eu"}, "method": {"name": "r²SCAN", "program": "dft", "known_error": "In our tests its isomer shifts missed 26 measured ones by 1.3 mm/s on average, of a range of 14."}, "notes": ["The parameters are for atoms at rest. Velocities are for the γ ray of 21.54 keV. The coupling is eQVzz, for the ground level's tabulated quadrupole moment Q of +903 mb (Stone, IAEA, INDC(NDS)-0833, 2021).", "The isomer shift is against EuF₃, from the density at the nucleus by a straight line that is fitted to the measured shifts of 26 sites. It spreads the shifts of Eu(II) about half as widely again as they are measured. For Eu(III) it has held only in oxides and a fluoride. Beside Cl and Br, r²SCAN left that ion partly divalent, and its shift 4 mm/s too low. We haven't compared this nucleus's calculated couplings with measured ones.", "Spin–orbit coupling is left out, which can move the gradients at and beside Eu. In our tests it moved some heavy elements' by next to nothing, and Bi's in Bi₂Se₃ by over half.", "The gradients are those of the magnetic state, whose order, uneven filling of the orbitals or slight distortion can give a site a gradient or an asymmetry that the structure's symmetry forbids.", "The remaining notes are on the crystal's structure and ground state.", "r²SCAN puts Eu's filled 4f levels too high, which narrows the gap of a compound of divalent Eu or closes it, and its volume can be 5% too small. It also binds trivalent Eu too weakly, by about 0.6 eV for each Eu atom beyond its usual error, in our test against measurement.", "Beside the open 4f shell of trivalent Ce, Eu or Yb, the gap in r²SCAN usually opens at the 4f levels, and was 4 to 8 times too narrow in our tests on five oxides.", "r²SCAN can choose the wrong magnetic order, or give one to a crystal that really has none."], "caution": "The crystal's structure or ground state is in some doubt; see the notes after the results.", "structure": {"cell": {"a": 11.01, "b": 11.125, "c": 5.165}, "sites": [["Sr", "4e", 0, 0.1615, 0], ["Eu", "4d", 0.3389, 0, 0.0224], ["Al", "4c", 0.25, 0.25, 0.503], ["Al", "4d", 0.1474, 0, 0.469], ["Al", "4e", 0, 0.3592, 0.5486], ["O", "2a", 0, 0, 0.3524], ["O", "2b", 0, 0.5, 0.7017], ["O", "4d", 0.1576, 0, 0.8033], ["O", "4e", 0, 0.3718, 0.2117], ["O", "8f", 0.1254, 0.2898, 0.6941], ["O", "8f", 0.2175, 0.1229, 0.3091]], "relaxed_in": "r²SCAN", "starting_structure": "a guess, made by putting other elements into another crystal's structure, and relaxing or resizing it with learned potentials"}, "values": {"sites": {"Eu": {"isomer_shift_mm_per_s": 0.6, "quadrupole_coupling_mm_per_s": null}}}, "ground_state": {"method": "r²SCAN", "program": "dft", "energy_above_hull_meV_per_atom": 15, "magnetic_order": "ferromagnetic", "kind_of_order_is_decided_in_this_method": false}, "notes_on_the_results": {"notes": ["At Eu the calculation gives a quadrupole coupling eQVzz of −30.03 mm/s, from Vzz = −23.9 at 36° to its shortest bond (to O) and η = 0.49, with Vzz in 10²¹ V/m².", "No quadrupole coupling is given as a value, since the f shell isn't half full, and this calculation can't be relied on for which of its orbitals are filled.", "No hyperfine field is given, since in our tests at Eu and Gd its contact part was 3 to 8 times the whole measured field.", "The remaining notes are on the crystal's structure and ground state.", "Its Eu has a moment of about 6 μB, which marks it as trivalent, or nearly so. The real trivalent ion has no moment in its ground state, since its orbital moment, which is left out here, cancels its spin. r²SCAN also puts its one empty majority-spin 4f level at or just above the Fermi level, which closes any real gap or makes it far too narrow.", "The magnetic order is undecided, since the lowest states are too close to rank with confidence."]}, "run_times": {"this_property": ["r²SCAN single point with electric field gradients (24 atoms, 128 k-points, spin-polarised): 62 s on 16 vCPUs (Intel Xeon)."]}}